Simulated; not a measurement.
{"title": "The binding of Cu–O pairs in Ir", "host": {"structure": "face-centred cubic", "space_group": "Fm-3m (225)", "sites_in_the_supercell": 108, "its_shortest_side_Å": 11.6}, "method": "Plane-wave PAW DFT in VASP 6.6.1, at 0 K and with no zero-point energy, in one periodic supercell of the ideal crystal. The learned potential PET-MAD proposed starts, and r²SCAN relaxed them. PBEsol and RPBE are single points on those structures, scaled to each one's own volume, and might themselves prefer others. All three share r²SCAN's corrections for a denser k-mesh and for elastic images. Relaxations were at a fixed lattice, at 420 eV on a 2×2×2 shifted mesh. The pairs' began shaken, and any symmetry that they nearly ended with was then made exact. The guests' values are from final single points at 500 eV, on a 4×4×4 shifted mesh, with Gaussian smearing of 0.2 eV extrapolated to none. The denser mesh is 6×6×6 shifted, with r²SCAN's density held, so VASP warns of its stress and forces, which aren't used. The potential relaxed 23 placings of the pair, and r²SCAN 6 of those: the nearest few, and the potential's lowest. So a lower form, or a bound one further apart, can have been missed. Of the forms that the potential's lowest led to, 2 lay over 0.12 eV above r²SCAN's lowest at the relaxations' settings, and went no further. Sites are compared without the correction for images, with a replaced atom going to the bulk. No run with a guest had spin.", "definitions": "A binding energy is the total energy of the two lone guests' cells, less that of the pair's cell and the perfect one, so it's positive where they attract. It's corrected for each cell's elastic energy with its periodic images, by point dipoles in an anisotropic continuum, from r²SCAN's stresses and stiffness in all three methods. Each guest is on the site that r²SCAN found lowest for it alone, of those listed as tried, and may shift in a pair. Only the lowest place of each sort is given, and another, such as a second kind of void, can lie within 0.03 eV. The host lacks only the atoms that the guests replace. No further vacancy, antisite or third guest takes part, and nothing precipitates, though any of those may lie far lower. Spins are collinear, with no spin–orbit coupling. A relaxation volume is that by which the free crystal would swell, and a moment is that in the atom's own sphere. A guest's neighbours are the host's atoms up to 0.35 Å beyond its nearest. A lone guest's offset of under 0.1 Å from its site may only be left from a shaken start.", "lab_check": "Pairs of two substitutional guests narrowly missed one of our marks against measurements. For five first-neighbour pairs of In in Cu and Ag, measured by perturbed angular correlation (tabulated by Baumvol et al., Phys. Rev. B 22, 5115), r²SCAN's mean error is 0.032 eV, or 29% of their mean binding, where the mark was 30%. But its mean error in their differences is 78% of the mean difference, where the mark was 70%. The sign is right in those five, and in five of six others of In in Ag (measured by Sternik and Królas). The sixth, In–Mn, attracts in the lab, while r²SCAN finds next to no binding. No other host, and no non-metal guest, was checked.", "known_errors": "The cell's size is probably the largest error. Going from 108 to 256 atoms moved r²SCAN's binding energy of the closest pair by 0.004 eV (2%) for Al–Al in Cu and 0.005 (10%) for Cu–Cu in Al, but by 0.08 (48%) for Ti–O in Al, whose greatest fell by 0.06 (60%). So one of under about 0.1 eV may be the cell's, even where the methods agree. Relaxing at the coarser settings can leave 0.02 eV, which is 20% of a weak binding of 0.1 eV. In five cases, denser meshes moved r²SCAN's by up to 0.024 eV (at most 14% of a case's largest), and the other two methods', with the shared correction, by up to 0.04 (at most 42%). In two, a higher cutoff with harder datasets moved them by up to 0.008 eV (5%). Those tests moved a lone guest's relaxation volume by up to 1.3 Å³ (20%). A harder search with the same potential, from another seed, found no lower pair in 6 of 6 cases. All these tests were in Al or Cu, but for one of the self-consistent mesh in Mo. Halving the smearing moves a binding energy by 0.005 eV on average (5% of a weak one), and by up to 0.025. No second code has repeated these values.", "host's_volume_per_atom_Å³": {"r²SCAN": 14.3, "PBEsol": 14.09, "RPBE": 14.69}, "lone_guests_in_r²SCAN": {"Cu": {"site": "in place of Ir", "neighbours_Å": "12 Ir at 2.72", "off_its_site_Å": 0.0, "Bader_charge": 0.4, "relaxation_volume_Å³": -2.0, "principal_elastic_dipoles_eV": [-4.8, -4.8, -4.8]}, "O": {"site": "off-centre in a vacancy of Ir", "other_sites_tried_eV_above_it": {"between the sites": 0.35}, "neighbours_Å": "3 Ir at 2.00", "off_its_site_Å": 1.11, "Bader_charge": -0.79, "relaxation_volume_Å³": -0.1, "principal_elastic_dipoles_eV": [-4.1, 1.8, 1.8]}}, "pairs": [{"distance_Å": 1.92, "binding_energy_eV": {"r²SCAN": 0.229, "PBEsol": 0.221, "RPBE": 0.2}, "of_which_the_corrections_eV": {"for_images": 0.0, "to_the_densest_mesh": 0.018}, "r²SCAN": {"their_sites'_distance_Å": 2.72, "shared_neighbours": 2, "change_in_relaxation_volume_Å³": 0.1, "host's_largest_move_Å": 0.11, "Cu": {"neighbours_Å": "2 Ir at 2.62, 1 Ir at 2.64, 2 Ir at 2.72, 2 Ir at 2.73, 2 Ir at 2.75, 2 Ir at 2.93", "off_its_site_Å": 0.15, "Bader_charge": 0.52}, "O": {"neighbours_Å": "2 Ir at 1.98", "off_its_site_Å": 1.23, "Bader_charge": -0.83}}}, {"distance_Å": 2.89, "binding_energy_eV": {"r²SCAN": 0.101, "PBEsol": 0.121, "RPBE": 0.131}, "of_which_the_corrections_eV": {"for_images": 0.0, "to_the_densest_mesh": 0.022}, "r²SCAN": {"their_sites'_distance_Å": 2.72, "shared_neighbours": 1, "change_in_relaxation_volume_Å³": 0.3, "host's_largest_move_Å": 0.12, "Cu": {"neighbours_Å": "1 Ir at 2.68, 2 Ir at 2.69, 1 Ir at 2.71, 1 Ir at 2.72, 3 Ir at 2.73, 2 Ir at 2.75, 1 Ir at 2.76", "off_its_site_Å": 0.03, "Bader_charge": 0.39}, "O": {"neighbours_Å": "1 Ir at 2.00, 1 Ir at 2.01, 1 Ir at 2.02", "off_its_site_Å": 1.09, "Bader_charge": -0.79}}}, {"distance_Å": 3.34, "binding_energy_eV": {"r²SCAN": -0.018, "PBEsol": -0.013, "RPBE": -0.006}, "of_which_the_corrections_eV": {"for_images": 0.0, "to_the_densest_mesh": 0.019}, "r²SCAN": {"their_sites'_distance_Å": 3.85, "shared_neighbours": 2, "change_in_relaxation_volume_Å³": 0.2, "host's_largest_move_Å": 0.11, "Cu": {"neighbours_Å": "1 Ir at 2.70, 2 Ir at 2.71, 2 Ir at 2.72, 4 Ir at 2.73, 3 Ir at 2.74", "off_its_site_Å": 0.01, "Bader_charge": 0.38}, "O": {"neighbours_Å": "3 Ir at 2.00", "off_its_site_Å": 1.11, "Bader_charge": -0.79}}}, {"distance_Å": 4.85, "binding_energy_eV": {"r²SCAN": 0.034, "PBEsol": 0.027, "RPBE": 0.033}, "of_which_the_corrections_eV": {"for_images": 0.0, "to_the_densest_mesh": 0.009}, "r²SCAN": {"their_sites'_distance_Å": 4.72, "shared_neighbours": 0, "change_in_relaxation_volume_Å³": 0.1, "host's_largest_move_Å": 0.12, "Cu": {"neighbours_Å": "11 Ir at 2.72, 1 Ir at 2.73", "off_its_site_Å": 0.01, "Bader_charge": 0.39}, "O": {"neighbours_Å": "3 Ir at 2.00", "off_its_site_Å": 1.13, "Bader_charge": -0.79}}}], "greatest_binding_energy_of_these_eV": {"r²SCAN": 0.229, "PBEsol": 0.221, "RPBE": 0.2}, "the_methods'_agreement": {"the_closest_form": "attracts in r²SCAN, PBEsol and RPBE", "each_method's_lowest_form": "attracts in r²SCAN, PBEsol and RPBE", "methods_that_prefer_another_form_than_r²SCAN's_by_over_0.02_eV": "none"}, "pairing_constant": {"about": "The number of pairs over the product of the lone guests' numbers, all three counted per host atom, in a dilute solution at equilibrium. It's summed over the listed forms that bind, each by its number of orientations, and has no vibrational or magnetic entropy, so it's good only to an order of magnitude at best. It's less sure where a lone guest rattles on its site, as F does in Cu, whose 24 orientations could as well count as one. The guests may not move fast enough to reach it.", "log10_at_100_°C": {"r²SCAN": 3.6, "PBEsol": 3.5, "RPBE": 3.3}, "log10_at_400_°C": {"r²SCAN": 2.3, "PBEsol": 2.3, "RPBE": 2.2}}, "atoms_near_r²SCAN's_lowest_pair_Å": "Cu 0.00 0.00 0.00; O -1.25 -1.25 0.75; Ir -2.09 -0.02 2.06; Ir -0.02 -2.09 2.06; Ir -0.07 1.87 -1.83; Ir 1.87 -0.07 -1.83; Ir 1.87 1.87 0.11; Ir -2.01 -0.06 -1.83; Ir -0.06 -2.01 -1.83; Ir -2.00 1.86 0.10; Ir 1.86 -2.00 0.10; Ir -0.07 1.85 2.03; Ir 1.85 -0.07 2.03; Ir -3.92 -0.07 0.09; Ir -0.07 -3.92 0.09; Ir -2.00 -3.93 2.03; Ir -3.93 -2.00 2.03; Ir -2.01 -2.01 3.95", "doubts": ["Some of these results are doubtful; see the notes after them."], "notes_on_the_results": {"doubts": ["Alone, O is in effect an interstitial bound to a vacancy, so part of a binding may be to the vacancy."]}, "run_times": ["a reference's energy against its size, by r²SCAN in VASP (1 atoms): 72 s on 32 vCPUs (AMD EPYC).", "a reference's energy against its size, by PBEsol in VASP (1 atoms): 39 s on 32 vCPUs (AMD EPYC).", "a reference's energy against its size, by RPBE in VASP (1 atoms): 39 s on 32 vCPUs (AMD EPYC).", "a relaxation by r²SCAN at the quick settings, in VASP, 13 runs (108 to 109 atoms): 676 to 9,973 s each on 32 vCPUs (AMD EPYC, Intel Xeon).", "the strained host, for its stiffness, by r²SCAN in VASP, 6 runs (1 atoms): 313 to 358 s each on 32 vCPUs (AMD EPYC, Intel Xeon).", "tests of the perfect cell for a distortion and a moment, by r²SCAN in VASP (108 atoms): 4,508 s on 32 vCPUs (AMD EPYC).", "a single point by r²SCAN at the final settings, and on a denser mesh with its density held, in VASP, 8 runs (108 to 109 atoms): 1,822 to 21,296 s each on 32 vCPUs (AMD EPYC, Intel Xeon).", "a search with the learned potential PET-MAD, 6 runs: 44 to 110 s each on 8 vCPUs (AMD EPYC, Intel Xeon).", "a single point by PBEsol at the final settings, in VASP, 7 runs (108 atoms): 328 to 7,465 s each on 32 vCPUs (AMD EPYC, Intel Xeon).", "a single point by RPBE at the final settings, in VASP, 7 runs (108 atoms): 547 to 8,349 s each on 32 vCPUs (AMD EPYC, Intel Xeon)."]}